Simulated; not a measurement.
{"formula": "Sr2RhCu", "space_group": "R3m", "property": "relaxed structure and formation energy", "method": {"name": "r²SCAN+rVV10", "program": "dft", "known_error": "On layered crystals in our tests, it missed measured formation enthalpies by 0.08 eV per atom and volumes by 1.9% on average. Its competing phases and elements may have used one too. Put on one zero, their energies agreed within 0.13 meV per atom in nine of ten, but about one magnetic run in fifty ended in another state."}, "notes": ["A learned potential took the relaxation's first steps, and DFT finished it. No distortion of lower symmetry was looked for, except any that an order of spins or orbitals brings, so the crystal may be unstable against one.", "The hull is built from a list of measured and predicted phases of these elements, in the same method. Most of those were relaxed by a learned potential and then loosely by DFT, which in a few left the potential's cell as it was.", "In our tests the cohesive energies of 22 transition metals missed by 0.4 eV per atom on average, and a compound carries its elements' errors in proportion.", "The states at the Fermi level are averaged over about 0.1 eV.", "A label such as Sr1 counts that element's sites, in the structure's order.", "The formation energy is relative to fcc Sr (ferromagnetic in r²SCAN+rVV10, unlike the real metal; the moments lower that metal by about 8 meV per Sr atom), fcc Rh and fcc Cu.", "Our list of phases has no other structure of this formula, so none was compared."], "values": {"formation_energy_eV_per_atom": -0.179, "energy_above_hull_meV_per_atom": 0, "cohesive_energy_eV_per_atom": 3.64, "band_gap_eV": 0.0, "states_at_fermi_level_per_eV_per_atom": 0.59, "unenhanced_sommerfeld_coefficient_mJ_per_K2_per_mol_of_atoms": 1.39, "density_g_per_cm3": 4.64, "volume_Å3_per_atom": 30.56, "magnetic_order": "none", "dimensions_of_bonding": 2, "is_polar": true, "nearest_neighbours_Å": {"Rh–Cu": 2.45, "Sr–Cu": 3.14, "Sr–Rh": 3.14}, "neighbours": {"Sr1": "3 Rh at 3.14 Å and 3 Cu at 3.15 Å", "Sr2": "3 Cu at 3.14 Å and 3 Rh at 3.15 Å", "Rh": "3 Cu at 2.45 Å and 6 Sr (3 at 3.14 and 3 at 3.15 Å)", "Cu": "3 Rh at 2.45 Å and 6 Sr (3 at 3.14 and 3 at 3.15 Å)"}, "shortest_distances_of_other_pairs_Å": {"Sr–Sr": 3.94}, "lowest_mixture_of_other_formulas": [{"formula": "SrRhCu", "space_group": "Imma", "share_of_atoms": 0.55, "formation_energy_eV_per_atom": -0.186, "structure_is_from": "Alexandria"}, {"formula": "Sr6Rh", "space_group": "Pnma", "share_of_atoms": 0.35, "formation_energy_eV_per_atom": -0.127, "structure_is_from": "Alexandria"}, {"formula": "SrRhCu4", "space_group": "Cmmm", "share_of_atoms": 0.1, "formation_energy_eV_per_atom": -0.129, "structure_is_from": "our own calculations"}], "energy_above_that_mixture_meV_per_atom": -19}, "structure": {"cell": {"a": 4.242, "c": 23.532}, "sites": [["Sr", "3a", 0, 0, 0], ["Sr", "3a", 0, 0, 0.1675], ["Rh", "3a", 0, 0, 0.4169], ["Cu", "3a", 0, 0, 0.7506]], "relaxed_in": "r²SCAN+rVV10", "before_relaxation": {"source": "a calculated one from the Open Quantum Materials Database", "space_group": "R3m", "cell": {"a": 4.316, "c": 23.331}, "sites": [["Sr", "3a", 0, 0, 0], ["Sr", "3a", 0, 0, 0.1676], ["Rh", "3a", 0, 0, 0.417], ["Cu", "3a", 0, 0, 0.7506]]}}, "notes_on_the_results": {"notes": ["The strongest bonds, judged by their lengths, form layers, and the shortest contact between those is Sr–Sr at 4.61 Å.", "The relaxed crystal is itself among the listed phases, one from OQMD.", "No lower state came from starting with parallel or opposed spins."]}, "run_times": {"relaxation_and_ground_state": ["The learned potential PET-MAD, first guess at the structure, which DFT may not use (4 atoms): 12 s on 4 vCPUs (AMD EPYC).", "r²SCAN+rVV10 single point, 7 runs: from 9 s (4 atoms, 392 k-points, light settings) to 22 s (8 atoms, 169 k-points, spin-polarised, light settings) on 4 vCPUs (AMD EPYC), summing to 1.8 min.", "r²SCAN+rVV10 single point, 2 runs (8 atoms, 196 k-points, spin-polarised, light settings): 56 to 74 s each on 16 vCPUs (AMD EPYC).", "r²SCAN+rVV10 relaxation (4 atoms, 392 k-points, 6 steps): 29 s on 4 vCPUs (AMD EPYC).", "r²SCAN+rVV10 relaxation (4 atoms, 2,048 k-points, 4 steps): 21 s on 16 vCPUs (AMD EPYC).", "r²SCAN+rVV10 single point with band energies (4 atoms, 400 k-points, bands at 213 k-points): 27 s on 4 vCPUs (AMD EPYC).", "Together these used 52 vCPU-minutes."]}}